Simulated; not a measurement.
{"formula": "NaSc(SeO3)2", "space_group": "Pnma", "property": "refractive index and optical absorption", "method": {"name": "r²SCAN by independent particles, moved to HSE06's gap, without excitons, local fields, phonons or spin–orbit coupling", "program": "dft", "known_error": "In our tests on 54 crystals with direct gaps over 1.2 eV, it missed the refractive index measured below the gap by 3% on average, while Abbe numbers were about a quarter too high, and absorption near the edge was often only half the measured."}, "notes": ["Local fields, which are strong in a molecule or a molecular ion, would lower the index most along its bonds, and can halve the birefringence.", "The remaining notes are on the crystal's structure and ground state.", "The gap in r²SCAN is typically 20 to 30% too narrow, by our tests."], "values": {"refractive_index_at_long_wavelengths": 1.82, "electronic_permittivity": 3.32, "refractive_index_at_589_nm": 1.86, "refractive_index_at_589_nm_by_polarisation": {"along a": 1.79, "along b": 1.91, "along c": 1.87}, "birefringence_at_long_wavelengths": 0.11, "birefringence_at_589_nm": 0.12, "abbe_number": 36, "onset_of_direct_absorption_at_1_per_μm_eV": 5.61, "onset_above_band_gap_eV": 0.23, "onset_of_direct_absorption_at_10_per_μm_eV": 5.77, "direct_absorption_at_589_nm_per_μm": 0, "efficiency_of_an_ideal_solar_cell_0.5_μm_thick_by_direct_absorption_percent": 0.0}, "structure": {"cell": {"a": 12.793, "b": 5.497, "c": 8.149}, "sites": [["Na", "4c", 0.1073, 0.25, 0.0129], ["Sc", "4c", 0.4008, 0.25, 0.2008], ["Se", "4c", 0.2081, 0.25, 0.4952], ["Se", "4c", 0.4293, 0.25, 0.7826], ["O", "4c", 0.336, 0.25, 0.4383], ["O", "4c", 0.476, 0.25, 0.9766], ["O", "8d", 0.0037, 0.5131, 0.1974], ["O", "8d", 0.2102, 0.0079, 0.625]], "relaxed_in": "r²SCAN", "starting_structure": "a measured one from the Crystallography Open Database"}, "ground_state": {"method": "r²SCAN", "program": "dft", "energy_above_hull_meV_per_atom": 0, "magnetic_order": "none"}, "notes_on_the_results": {"notes": ["Every transition is moved up by 1.07 eV, which makes the least direct gap 5.44 eV, as in HSE06. The band gap in HSE06 is 5.37 eV, and without phonons nothing is absorbed between the two.", "The transition across r²SCAN's least direct gap, at Γ, is forbidden or nearly so: its Kane energy 2|p|²/m is under 0.01 eV. The first transition at that point whose mean Kane energy is 1 eV or more lies 0.66 eV higher.", "The polarisations' onsets lie close together: their spread, from where one reaches 1 per μm to where all do, is 0.03 eV.", "Up to 12 eV, the mean ε₂, smoothed by 0.1 eV, has peaks of 4.1 at 7.6 eV, 4.1 at 8.2 eV and 2.9 at 10.6 eV.", "The onsets share the error of HSE06's gap. In our tests on crystals other than halides to which it gave 4 to 6 eV, HSE06 missed 14 measured band gaps by 0.4 eV on average, nearly always too narrow, and 28 edges of absorption by as much, either way."]}, "run_times": {"this_property": ["HSE06 single point with band energies (40 atoms, 18 k-points, bands at 6 k-points): 29 s on 32 vCPUs (AMD EPYC).", "r²SCAN single point with independent-particle optics, 2 runs (40 atoms, 36 k-points): 16 s (1 k-point for the optics, 90 empty bands) and 10 min (142 empty bands, k·p interpolation between the k-points) on 16 vCPUs (AMD EPYC).", "Together these used 3.1 vCPU-hours."]}}